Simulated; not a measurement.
{"formula": "FeSi4P4", "space_group": "P1", "property": "Mössbauer parameters", "of": {"nucleus": "57Fe"}, "method": {"name": "r²SCAN", "program": "dft", "known_error": "In our tests its isomer shifts missed 37 measured ones by 0.07 mm/s on average, and its splittings were typically a quarter off, but far more in FeSi, FeP and FeSe and where d orbitals are nearly degenerate."}, "notes": ["The parameters are for atoms at rest. The splitting has the sign of eQVzz, for the excited nucleus's tabulated quadrupole moment Q of +160 mb (Stone, IAEA, INDC(NDS)-0833, 2021).", "The isomer shift is against α-iron, at room temperature, from the density at the nucleus by a straight line that is fitted to measured shifts.", "The remaining notes are on the crystal's structure and ground state.", "The gap in r²SCAN is typically 20 to 30% too narrow, by our tests."], "values": {"sites": {"Fe": {"isomer_shift_mm_per_s": 0.13, "quadrupole_splitting_mm_per_s": 0.42, "Vzz_1e21_V_per_m2": 2.49, "asymmetry": 0.28, "Vzz_axis": "at 76° to its shortest bond (to Si)"}}}, "structure": {"cell": {"a": 4.873, "b": 5.545, "c": 6.06, "alpha": 85.34, "beta": 68.37, "gamma": 70.38}, "sites": [["Fe", "1a", 0, 0, 0], ["Si", "1a", 0.2385, 0.3382, 0.4311], ["Si", "1a", 0.3459, 0.5999, 0.8853], ["Si", "1a", 0.681, 0.7771, 0.2165], ["Si", "1a", 0.8474, 0.9715, 0.6973], ["P", "1a", 0.1568, 0.0113, 0.3091], ["P", "1a", 0.3296, 0.2194, 0.7687], ["P", "1a", 0.6341, 0.3998, 0.1177], ["P", "1a", 0.7638, 0.6423, 0.5646]], "relaxed_in": "r²SCAN", "starting_structure": "a calculated one from the Materials Project"}, "ground_state": {"method": "r²SCAN", "program": "dft", "energy_above_hull_meV_per_atom": 0, "magnetic_order": "none"}, "notes_on_the_results": {"notes": ["By Löwdin's projections, Fe's d orbitals hold 7.17 electrons, and dxy + dx²−y² − (dxz + dyz)/2 − dz² is +0.11, with z along the axis of Vzz. These counts move charge from anions to cations, so they compare only between sites with like neighbours, and to about 0.03 electron. A positive imbalance makes Vzz more positive, but uneven p orbitals, which aren't counted, often outweigh it."]}, "run_times": {"this_property": ["r²SCAN single point with electric field gradients (9 atoms, 280 k-points): 11 s on 16 vCPUs (AMD EPYC).", "r²SCAN single point (9 atoms, 280 k-points): 6 s on 16 vCPUs (AMD EPYC).", "Together these used 4.5 vCPU-minutes."]}}